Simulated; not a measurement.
{"film": "amorphous In–Ge oxide (In:Ge = 5:1)", "defect": "an oxygen vacancy", "series": "Oxygen vacancies in amorphous In–Ge oxide (In:Ge = 5:1), from site to site", "method": "Plane-wave PAW DFT in our DFT code, at the one k-point (¼, ¼, ¼) and at the film's own fixed lattice. r²SCAN found the structures, with the middle of a smooth cutoff at 330 eV in the searches and then at 540 eV. HSE06, DD-PBE0 and HISS are single points at those structures, at 510 eV. DD-PBE0 has 1/ε∞ = 0.26 of exact exchange, by the film's calculated ε∞, and HISS is a double range-separated hybrid. An even number of electrons was relaxed without spin, and then tested for a lower magnetic state in r²SCAN, but in the hybrids only at saddles with a narrow gap. \"HSE06, relaxed\" is no single point, but has each structure converged again in HSE06. At each charge DFT relaxed starting structures about the site, and for a full shell that stayed there a learned potential proposed more. The lowest form at the site was taken, which needn't be the lowest in the cell. Where hops were searched, it then settled, step by step, into any lower minimum that it reaches with its electrons kept, either over less than 0.2 eV or, if that minimum is no hop away, by a way no higher than its lowest hop. Values are for the settled form unless they say otherwise. A vacancy lies at that O site of the perfect film which is left over when all O are matched to those by the least movement, so it can move while trapped electrons stay on some of the same metals. An ionised one often settles at another site, and its main level then includes that move. Annealing, which wasn't done, would let an ionised one find lower sites and the glass close up further about it, and so raise its levels. Where no other start held two electrons, some moved metals or an O by 1 to 3 Å to make room for them, and how fast such a form arises is unknown. A formation energy has the Fermi level at the conduction edge, counts O from ½O₂ and H from ½H₂ at rest, and has Kumagai and Oba's correction for a charge's images. A level (q/q′) is the Fermi level at which those charges tie. Levels are counted from the same method's conduction edge in the perfect cell, with its atoms at rest, so a negative one is in the gap and a positive one in the band. That edge is at Γ, from a 2×2×2 mesh. Electrons that spread over more than a quarter of the atoms are the band's, and give no value. Atoms' shares and charges, lengths and harmonic wavenumbers are r²SCAN's. A free energy adds the ideal gas and three modes for each atom that comes or goes, and no other change in the film's vibrations or edges. To see whether the glass itself had relaxed, each full shell's form was undone, with any missing O put back in the best of up to 25 holes. A form one hop away wasn't, and may include such a gain. It's the end of one of the lowest few hops, and others may end lower. A metal counts as bonded to O and to H within 2.65 and 2.45 Å for In and 2.35 and 2.1 Å for Ge. A bond to O is broken or made if it passes that by 0.15 Å on both sides. Coordinates are in Å from the O, the vacant site, the H or the middle of two H.", "film's_making": "The film is modelled by 6 cubic and periodic cells of 155 atoms, with no surface and no hydrogen of their own. They're fully oxidised (In at +3, Ge at +4), so no cation dopes them, and they have no carriers. A learned potential cooled each from a melt, at 30 K/ps from 1,900 to 700 K, at no pressure. Its cations began mixed at random, and cells so small can't show whether they would separate. 1 more of this film's cells was dropped for beginning to crystallise. r²SCAN relaxed the cells to zero pressure, though a cube keeps a shear stress, mostly of 1 to 2 GPa, and aged them: it put a vacancy (neutral, and +2) or a proton at each O, or a hydride beside each metal atom, relaxed, undid that and relaxed again, and kept forms that were over 0.04 eV lower with no O–O or metal–metal bond. A wider search can still find lower ones. A sputtered or ALD film isn't made so, and its structure may differ.", "known_errors": "A random sample of defects was repeated, across some tens of amorphous oxides of In or Sn with various other cations. At the same structures, 34 r²SCAN levels differed in VASP by 0.03 eV, and 70 formation energies by 0.05 (root mean squares; 2 and 4% of the gap). From each method's conduction edge, 136 levels lay on average 0.53 eV higher in r²SCAN than in the RPA with G₀W₀'s edge, and 0.38 higher in HSE06 (20 and 14% of G₀W₀'s gap). DD-PBE0's and HISS's differed from the RPA's by 2 and 4% of it (root mean squares), though their gaps are 19 and 23% wider. None of those was a one-electron level, or that of a hydroxyl's own search. The following tests are of the same methods in amorphous In–Ga–Zn oxides, and not in this film. At 34 sites r²SCAN's search was repeated with twice the effort and another seed. Of their 60 forms, 49 kept their energy within 0.05 eV. Seven came out lower, by up to 0.4 eV (about 30% of r²SCAN's gap), and four higher, by up to 0.75. Forms in five compositions were relaxed again in cells eight times as large, in r²SCAN at the lower cutoff and with no new search. Some bare vacancies then gave their electrons to the band, and fell by 0.4 to 1.5 eV (30% of r²SCAN's gap or more), so the small cell can hold forms that a film wouldn't. They were all three neutral ones whose filled level lay within 0.3 eV of the conduction edge, three of 13 from there to 0.7, and seven of nine at +1 within 0.6, but none of 13 deeper forms. With electrons kept at the defect, 39 levels moved by 0.05 eV (root mean square; 4% of that gap), and 81 formation energies by 0.06, but 20 others, in which more than five atoms move over 0.5 Å, by 0.18 (15%). Where the ionised vacancy barely stays at its site, how far it settles depends on the search. ", "lab_check": "Nothing that this method gives for defects in this film has been checked against measurements. Against six measured amorphous oxides with Sn or Mg, HSE06's gaps were on average 31% too narrow, and HISS's and DD-PBE0's 12 and 15% off (root mean squares). What follows is of the same method in oxides of In, Ga and Zn alone. We found no measured thermodynamic level or formation energy of this defect in an amorphous film, so those and their trends with composition are unchecked. In crystalline ZnO, each method makes the vacancy deep, with no stable +1 charge, as is observed. Its filled level's depth there was 32% (1.0 eV) less than its absorption peak's energy in HSE06, which misses our bar of 0.8 eV, and 9 to 11% less in DD-PBE0 and HISS. With no bar set, 53 neutral vacancies' filled levels in amorphous InGaZnO₄ were compared with the mean optical depths of states in two sorts of transistor, which were put down to vacancies only by comparison with DFT. On average HSE06's were 17 and 31% too shallow, DD-PBE0's 36 and 13% too deep, and HISS's within 15%. HSE06's gap of amorphous InGaZnO₄ is 21% under measured ones, and DD-PBE0's and HISS's are 8 to 9% over.", "cell": {"atoms": "In50 Ge10 O95", "side_Å": 12.67, "film's_density_g/cm³": 6.45}, "site": "cell 4, site 140 (In4), an O that was chosen at random, apart from its cell's others, but its defect then led to a lower form of the cell, in which it needn't be a typical one", "that_O_in_the_perfect_film": {"its_metals_(and_how_many_O_each_has)": "In at 2.16 Å (6 O), In at 2.21 Å (5 O), In at 2.24 Å (5 O), In at 2.27 Å (5 O)", "Bader_charge_e": -1.28, "electron's_potential_energy_over_the_mean_at_O_eV": -0.15, "atoms_within_3.5_Å_xyz": "O 0.00 0.00 0.00; In 1.38 -1.30 -1.05; In 1.51 1.55 0.48; In -1.59 -0.43 1.51; In -0.84 1.35 -1.61; O -0.22 2.60 -0.09; O 0.25 -0.20 -2.76; O 2.88 -0.06 0.21; O -2.33 -1.72 -0.10; O -0.47 -2.42 1.95; O -0.13 -2.78 -1.56; In -1.62 -1.49 -2.38; O -2.54 1.48 1.72; O 2.01 -2.72 0.39"}, "cell's_gap_eV": {"r²SCAN": 1.18, "HSE06": 2.15, "DD-PBE0": 2.93, "HISS": 3.09, "HSE06, relaxed": 2.21}, "calculated_static_permittivity_in_the_correction": 15.0, "charges": [{"charge": "+2", "starting_structures": "29, of which 11 went to another place or bonding", "has_settled_at_another_O_site": {"its_metals_(and_how_many_O_each_has)": "In at 2.07 Å (5 O), In at 2.08 Å (5 O), In at 2.11 Å (5 O)", "Bader_charge_e": -1.23, "electron's_potential_energy_over_the_mean_at_O_eV": 0.27}, "from_the_chosen_site_Å": 2.61, "film's_change": {"furthest_move": "O by 2.06 Å", "move_over_0.5_Å": "27 O and 10 In", "bonds_broken": "19 In–O and 2 Ge–O", "bonds_made": "24 In–O and 1 Ge–O"}, "atoms_within_3.5_Å_xyz": "O -0.21 -2.04 0.08; O -1.07 1.76 0.39; In 0.50 1.69 -1.17; In -1.13 -1.20 -1.61; In 1.14 -1.59 1.84; O -0.17 0.38 -2.67; O 2.49 0.08 -1.65; O -2.74 0.26 -1.45; In -3.14 0.76 0.58; O 2.25 0.08 2.44; O 2.32 2.36 -0.43; O -2.84 -1.09 1.59", "formation_energy_eV": {"r²SCAN": 2.27, "HSE06": 2.57, "DD-PBE0": 3.27, "HISS": 3.74, "HSE06, relaxed": 2.62}, "of_which_the_images'_correction_in_r²SCAN_eV": 0.33, "formation_energy_at_the_chosen_site,_before_it_settles_eV": {"r²SCAN": 2.47, "HSE06": 2.54, "DD-PBE0": 3.23, "HISS": 3.48}}, {"charge": "+1", "starting_structures": "3, of which 3 gave electrons to the conduction band", "no_form": "r²SCAN found none here, and the hybrids weren't tried."}, {"charge": "0", "starting_structures": "36, of which 13 gave electrons to the conduction band", "trapped_electrons": {"of_the_highest_filled_level": "In with 5 O has 16% (and gains 0.51 e), In with 4 O has 10% (and gains 0.30 e)", "closest_of_those_metals": "In–In at 3.05 Å, against 3.23 in the perfect film"}, "film's_change": {"furthest_move": "In by 0.42 Å"}, "atoms_within_3.5_Å_xyz": "In 1.35 -1.20 -1.03; In 1.56 1.46 0.42; O -0.30 2.34 -0.12; In -0.97 1.36 -1.79; In -1.96 -0.49 1.71; O -2.32 -1.64 -0.08; O 0.18 -0.17 -2.84; O 3.01 -0.07 0.26; O -0.50 -2.37 1.96; O -0.15 -2.75 -1.56; In -1.62 -1.51 -2.48; O 2.01 -2.68 0.39", "trapped_electrons'_Kohn–Sham_level_eV": {"r²SCAN": -0.04, "HSE06": -0.37, "DD-PBE0": -1.03, "HISS": -0.65, "HSE06, relaxed": -0.71}, "formation_energy_eV": {"r²SCAN": 3.69, "HSE06": 3.46, "DD-PBE0": 3.52, "HISS": 3.99, "HSE06, relaxed": 3.42}}], "level_(+2/0)_from_the_conduction_edge_eV": {"r²SCAN": 0.71, "HSE06": 0.44, "DD-PBE0": 0.12, "HISS": 0.13, "HSE06, relaxed": 0.4}, "stable_charge_at_the_conduction_edge,_before_any_hop": {"r²SCAN": "+2", "HSE06": "+2", "DD-PBE0": "+2", "HISS": "+2", "HSE06, relaxed": "+2"}, "those_methods_agree_on_it": true, "levels_with_every_charge_at_the_chosen_site_eV": {"(+2/0)": {"r²SCAN": 0.61, "HSE06": 0.46, "DD-PBE0": 0.14, "HISS": 0.26}}, "notes": ["Adding this defect and undoing it lowered the cell by 0.39 eV in r²SCAN, so the search began again from the lower cell, in which the chosen O may have moved, and all values are counted from that.", "At charge +2, the film doesn't go back once the defect is undone, but in r²SCAN stays 0.17 eV over where it began.", "At charge 0, in r²SCAN, the highest filled level lies over the conduction edge or within 0.3 eV of it, so in a larger cell the band may take its electrons.", "At charge 0, r²SCAN's search found a way under 0.2 eV high on which it gives electrons to the conduction band."], "note_on_the_runs": "A run of rough relaxations has up to four, with the time of all and the steps of the longest.", "run_times": ["rough r²SCAN relaxations of a search, in our DFT code, 74 runs (154 to 155 atoms): 49 to 2,090 s each on 4 vCPUs (AMD EPYC, Intel Xeon).", "relaxations with a learned potential, and not DFT, 4 runs (154 atoms): 5 to 7 s each on one shared H100.", "r²SCAN relaxation and single point, in our DFT code, 6 runs (154 to 155 atoms): 161 to 582 s each on 8 vCPUs (AMD EPYC, Intel Xeon).", "single points in HSE06, DD-PBE0, HISS, with the search for lower states, in our DFT code, 4 runs (154 to 155 atoms): 34 to 47 s each on one H100.", "HSE06 relaxation and single point, in our DFT code, 4 runs (154 to 155 atoms): 22 to 34 s each on one H100.", "the molecule O₂ in each method, in our DFT code (2 atoms): 46 s on one H200.", "r²SCAN force constants by finite differences, in our DFT code (155 atoms): 160 s on 8 vCPUs (AMD EPYC).", "single points in r²SCAN, HSE06, DD-PBE0, HISS, with the search for lower states, in our DFT code (155 atoms): 99 s on one H100.", "single points in HSE06, with the search for lower states, in our DFT code (155 atoms): 35 s on one H100."]}